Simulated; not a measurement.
{"formula": "Co2TiSi", "space_group": "Fm-3m", "property": "shifts of the vibrations at Γ with pressure", "method": {"name": "harmonic modes at Γ, from force constants by displacements in r²SCAN, in cells with 2% less and more volume, with the shape and atoms relaxed, in the same magnetic order", "program": "The DFT code, with our own scripts for the modes and their slopes", "known_error": "In our only test on a metal, Sb, the slope was nearly twice the measured one, while in 14 insulators without moments, half of 62 measured slopes, all under 10 cm⁻¹ per GPa, were met within 0.4."}, "notes": ["A Grüneisen parameter is −d ln ν/d ln V, and a slope is that times the frequency over the bulk modulus, both at zero pressure and 0 K.", "In our tests on 20 non-magnetic metals in r²SCAN, 1.5 times the k-points along each axis changed the highest line's Grüneisen parameter by 3% or less in 18, and by 10 and 14% in the other two.", "In our tests, two codes' Grüneisen parameters differed by up to 0.15 for lines above 170 cm⁻¹, and mostly by up to 0.4 for those from 90 to 150, and none under 90 was compared.", "The k-points can move a metal's low modes far: in our tests a denser mesh raised one by half in one metal, and made a large imaginary one real in another.", "The remaining notes are on the crystal's structure and ground state.", "r²SCAN can give a metal moments that are too large, or that the real one lacks, and can choose the wrong order."], "caution": "Some of these results are doubtful; see the notes after them.", "structure": {"cell": {"a": 5.714}, "sites": [["Co", "8c", 0.25, 0.25, 0.25], ["Ti", "4a", 0, 0, 0], ["Si", "4b", 0.5, 0.5, 0.5]], "relaxed_in": "r²SCAN", "starting_structure": "a calculated one from the Materials Project"}, "values": {"highest_mode_slope_cm-1_per_GPa": 2.9, "highest_mode_gruneisen_parameter": 1.95, "least_gruneisen_parameter_of_modes_from_50_cm-1": 1.76, "modes": [{"frequency_cm-1": 242, "symmetry": "T2g", "allowed_in": "Raman", "gruneisen_parameter": 1.76, "slope_cm-1_per_GPa": 2.0, "kinetic_energy_and_motion": "Co 100%"}, {"frequency_cm-1": 279, "symmetry": "T1u", "allowed_in": "infrared", "gruneisen_parameter": 1.96, "slope_cm-1_per_GPa": 2.5, "kinetic_energy_and_motion": "Ti 44%, Co 39%, Si 17%"}, {"frequency_cm-1": 328, "symmetry": "T1u", "allowed_in": "infrared", "gruneisen_parameter": 1.95, "slope_cm-1_per_GPa": 2.9, "kinetic_energy_and_motion": "Si 69%, Ti 31%; stretches Co–Si"}], "bulk_modulus_GPa": 217}, "ground_state": {"method": "r²SCAN", "program": "dft", "energy_above_hull_meV_per_atom": 0, "magnetic_order": "ferromagnetic"}, "notes_on_the_results": {"notes": ["If it's really a metal, free electrons largely hide the infrared lines.", "A separate calculation of its harmonic spectrum, by frozen waves, found no imaginary mode at its own wavevectors."]}, "run_times": {"this_property": ["r²SCAN relaxation in a fixed cell, 3 runs (4 atoms, 17×17×17 k-mesh, spin-polarised, 1 step): 6 to 9 s each on 16 vCPUs (AMD EPYC), summing to 22 s.", "r²SCAN finite-difference Γ-point phonons with their ground state, 3 runs (4 atoms, 16×16×16 k-mesh, spin-polarised): 53 to 95 s each on 16 vCPUs (AMD EPYC), summing to 3.4 min.", "Together these used 60 vCPU-minutes."]}}